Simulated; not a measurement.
{"formula": "Cs3Pm2HoS6", "space_group": "C2/m", "property": "relaxed structure and formation energy", "method": {"name": "r²SCAN+rVV10", "program": "our DFT code"}, "notes": ["A learned potential took the relaxation's first steps, and DFT finished it. No distortion of lower symmetry was looked for, except any that an order of spins or orbitals brings, so the crystal may be unstable against one.", "The hull is built from a list of measured and predicted phases of these elements, in the same method. Most of those were relaxed by a learned potential and then loosely by DFT, which in a few left the potential's cell as it was.", "The density takes Pm's mass number as 145.", "A label such as Cs1 counts that element's sites, in the structure's order.", "The formation energy is relative to bcc Cs, double hcp Pm, hcp Ho (taken without spin, though weak 5d moments would lower that metal by about 20 meV per atom in r²SCAN with 4f frozen) and orthorhombic S₈.", "Our list of phases has no other structure of this formula, so none was compared.", "Pm and Ho are calculated as trivalent, with their 4f electrons held in the core, so those moments and levels are left out. Their PAW files are pslibrary's, regenerated with an added f projector that was set by agreement with VASP.", "Holding 4f in the core leaves false steps in formation energy from one lanthanide to the next. The energy above the hull mostly cancels these steps. A frozen 4f shell overstates the lanthanides' contraction. In our r²SCAN tests against measured cells, insulators' volumes were typically 2% too large with Pr or Nd and 1 to 2% too small with Dy to Tm, against 0.5% too large with Y, La or Lu.", "Promethium has no stable isotope, so this crystal is radioactive.", "The gap in r²SCAN+rVV10 is usually too narrow, but the 4f levels that are left out, above all Pr's and Tb's, can really lie inside a wide gap, and make the real one narrower still."], "values": {"formation_energy_eV_per_atom": -2.153, "energy_above_hull_meV_per_atom": 5, "band_gap_eV": 2.39, "gap_is_direct": false, "least_direct_gap_eV": 2.67, "density_g_per_cm3": 4.88, "volume_Å3_per_atom": 29.66, "magnetic_order_without_4f_moments": "none", "dimensions_of_bonding": 3, "is_polar": false, "nearest_neighbours_Å": {"Ho–S": 2.76, "Pm–S": 2.84, "Cs–S": 3.46}, "neighbours": {"Cs1": "6 S (4 at 3.46 and 2 at 3.51 Å)", "Cs2": "6 S (4 at 3.46 and 2 at 3.51 Å)", "Pm": "6 S at 2.84 Å [PmS₆ octahedron, angles 83 to 95°]", "Ho": "6 S at 2.76 Å [HoS₆ octahedron, angles 86 to 94°]", "S1": "1 Ho at 2.76 Å, 2 Pm at 2.84 Å and 3 Cs (2 at 3.46 and 1 at 3.51 Å)", "S2": "1 Ho at 2.76 Å, 2 Pm at 2.84 Å and 3 Cs (2 at 3.46 and 1 at 3.51 Å)"}, "lowest_mixture_of_other_formulas": [{"formula": "CsPmS2", "space_group": "P6_3/mmc", "share_of_atoms": 0.667, "formation_energy_eV_per_atom": -2.147, "structure_is_by_analogy": true}, {"formula": "CsHoS2", "space_group": "P6_3/mmc", "share_of_atoms": 0.333, "formation_energy_eV_per_atom": -2.181, "structure_is_from": "the Materials Project"}], "energy_above_that_mixture_meV_per_atom": 5}, "structure": {"cell": {"a": 7.149, "b": 12.384, "c": 8.385, "beta": 106.51}, "sites": [["Cs", "2a", 0, 0, 0], ["Cs", "4g", 0, 0.3318, 0], ["Pm", "4h", 0, 0.1666, 0.5], ["Ho", "2d", 0, 0.5, 0.5], ["S", "4i", 0.2371, 0, 0.6861], ["S", "8j", 0.2243, 0.3375, 0.6853]], "relaxed_in": "r²SCAN+rVV10", "before_relaxation": {"source": "a calculated one from the Alexandria database", "space_group": "C2/m", "cell": {"a": 7.234, "b": 12.529, "c": 8.435, "beta": 106.61}, "sites": [["Cs", "2a", 0, 0, 0], ["Cs", "4g", 0, 0.3322, 0], ["Pm", "4h", 0, 0.1666, 0.5], ["Ho", "2d", 0, 0.5, 0.5], ["S", "4i", 0.2357, 0, 0.6843], ["S", "8j", 0.2241, 0.3372, 0.6837]]}}, "notes_on_the_results": {"notes": ["Through its 6 S, Pm shares edges with 3 Pm and 3 Ho. Through its 6 S, Ho shares edges with 6 Pm. That count leaves out Cs.", "No moments survive from a start with parallel spins.", "The band gap is indirect, from Γ to the zone-boundary point k = (0, 1, 0). The least direct gap lies at a point near k = (0.5, 0.39, −0.5). Here k is in the reciprocal axes of the conventional cell."], "on_the_method": {"known_error": "On compounds with a large volume per atom in our tests, it missed measured formation enthalpies by 0.06 eV per atom and volumes by 1.7% on average. Its competing phases and elements may have used any of our builds. Put on one zero, their energies agreed within 0.13 meV per atom in nine of ten, but about one magnetic run in fifty ended in another state."}}, "run_times": {"relaxation_and_ground_state": ["The learned potential PET-OMat, first guess at the structure, which DFT may not use (12 atoms): 8 s on 4 vCPUs (AMD EPYC).", "Our DFT code, r²SCAN+rVV10 single point (12 atoms, 24 k-points, spin-polarised): 17 s on 4 vCPUs (Intel Xeon).", "Our DFT code, r²SCAN+rVV10 single point (12 atoms, 108 k-points): 9 s on 16 vCPUs (Intel Xeon).", "Our DFT code, r²SCAN+rVV10 relaxation (12 atoms, 24 k-points, 4 steps): 9 s on 16 vCPUs (Intel Xeon).", "Our DFT code, r²SCAN+rVV10 single point with band energies, 3 runs (12 atoms, 30 k-points): from 9 s (bands at 36 k-points) to 11 s (bands at 51 k-points) on 16 vCPUs (Intel Xeon), summing to 31 s.", "Together these used 15 vCPU-minutes."]}}